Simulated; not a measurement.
{"formula": "C3H3CsN2O3S", "space_group": "P2_1/c", "property": "relaxed structure and formation energy", "method": {"name": "r²SCAN+rVV10", "program": "dft", "known_error": "On molecular and organic crystals with hydrogen in our tests, none with a Hubbard U, it put 14 formation energies 0.1 eV per atom below their measured enthalpies, and made volumes 5% too small, on average. Its competing phases and elements may have used one too. Put on one zero, their energies agreed within 0.13 meV per atom in nine of ten, but about one magnetic run in fifty ended in another state."}, "notes": ["The hull is built from a list of measured and predicted phases of these elements, in the same method. Most of those were relaxed by a learned potential and then loosely by DFT, which in a few left the potential's cell as it was.", "The formation energy leaves out zero-point energy, which matters with so much hydrogen, and in our tests those of compounds rich in N–H bonds lay 0.06 to 0.19 eV per atom below their measured enthalpies.", "An organic compound can lie far above the hull and still keep, since its bonds change only over high barriers.", "The groups are judged by their atoms' distances, and leave out bonds to metals.", "A label such as C1 counts that element's sites, in the structure's order.", "The formation energy is relative to bcc Cs, graphite, O₂ molecules, N₂ molecules, H₂ molecules and orthorhombic S₈.", "Our list of phases has no other structure of this formula, so none was compared.", "The gap in r²SCAN+rVV10 is typically 20 to 30% too narrow, by our tests."], "values": {"formation_energy_eV_per_atom": -0.665, "energy_above_hull_meV_per_atom": 215, "cohesive_energy_eV_per_atom": 4.68, "band_gap_eV": 4.95, "gap_is_direct": false, "least_direct_gap_eV": 4.97, "density_g_per_cm3": 2.76, "volume_Å3_per_atom": 12.98, "magnetic_order": "none", "covalent_groups_of_non_metals_per_formula_unit": {"C3H3N2O3S": 1}, "dimensions_of_bonding": 3, "is_polar": false, "nearest_neighbours_Å": {"N–H": 1.02, "C–H": 1.08, "C–N": 1.33, "C–C": 1.39, "O–S": 1.46, "Cs–O": 3.08}, "neighbours": {"Cs": "7 O at 3.08 to 3.30 Å and 2 N at 3.33 and 3.38 Å [1 more N at 3.64 Å]", "C1": "2 C at 1.39 and 1.41 Å (105° apart) and 1 S at 1.75 Å", "C2 and C3": "1 H at 1.08 Å, 1 N at 1.33 to 1.34 Å and 1 C at 1.39 to 1.41 Å (N–C–C 106 to 111°)", "O1": "1 S at 1.46 Å and 3 Cs (1 at 3.08, 1 at 3.09 and 1 at 3.16 Å)", "O2 and O3": "1 S at 1.46 to 1.47 Å and 2 Cs at 3.16 to 3.30 Å", "N1": "1 C at 1.33 Å, 1 N at 1.35 Å (C–N–N 105°) and 2 Cs at 3.33 and 3.38 Å", "N2": "1 H at 1.02 Å, 1 C at 1.34 Å and 1 N at 1.35 Å (C–N–N 113°)", "H1": "1 N at 1.02 Å, facing 1 O at 1.80 Å (N–H···O 157°)", "H2 and H3": "1 C at 1.08 Å", "S": "3 O (2 at 1.46 and 1 at 1.47 Å) and 1 C at 1.75 Å"}, "shortest_distances_of_other_pairs_Å": {"Cs–S": 3.74}, "lowest_mixture_of_other_formulas": [{"formula": "Cs2SO4", "space_group": "Pnma", "share_of_atoms": 0.236, "formation_energy_eV_per_atom": -2.108, "structure_is_from": "the Materials Project"}, {"formula": "(NH4)2SO4", "space_group": "Pna2_1", "share_of_atoms": 0.216, "formation_energy_eV_per_atom": -0.92, "structure_is_from": "the Materials Project"}, {"formula": "NH4CH2O2N", "space_group": "Ibam", "share_of_atoms": 0.211, "formation_energy_eV_per_atom": -0.731, "structure_is_from": "the Materials Project"}, {"formula": "C", "share_of_atoms": 0.211}, {"formula": "N2", "space_group": "P4_2/mnm", "share_of_atoms": 0.086, "formation_energy_eV_per_atom": -0.047, "structure_is_from": "the Materials Project"}, {"formula": "CsS3", "space_group": "P-1", "share_of_atoms": 0.038, "formation_energy_eV_per_atom": -0.687, "structure_is_from": "the Materials Project"}], "energy_above_that_mixture_meV_per_atom": 215}, "measured": ["Measured at 298 K: a = 8.821 Å, b = 8.109 Å, c = 9.889 Å and β = 91.56° (Fernando et al., New Journal of Chemistry, 2010; COD 7053285). The relaxed volume is 4.6% smaller. In the measured cell, the relaxed fractional coordinates put every atom but H within 0.13 Å of its measured place, and every H within 0.29 Å. A measured place of H is often rough, above all where it was found with X-rays, which hardly see H and put it too near the atom that it is bonded to.", "Measured: volume 13.60 Å³/atom (298 K, diffraction)."], "structure": {"cell": {"a": 8.794, "b": 7.986, "c": 9.612, "beta": 91.48}, "sites": [["Cs", "4e", 0.0913, 0.1723, 0.1931], ["C", "4e", 0.4035, 0.7412, 0.5744], ["C", "4e", 0.445, 0.6133, 0.665], ["C", "4e", 0.4602, 0.2118, 0.4887], ["O", "4e", 0.1158, 0.6832, 0.5718], ["O", "4e", 0.2024, 0.5453, 0.1549], ["O", "4e", 0.2121, 0.6111, 0.9081], ["N", "4e", 0.3438, 0.1963, 0.9412], ["N", "4e", 0.4052, 0.0903, 0.849], ["H", "4e", 0.3354, 0.0122, 0.7918], ["H", "4e", 0.3798, 0.5446, 0.7393], ["H", "4e", 0.4417, 0.1165, 0.5657], ["S", "4e", 0.22, 0.6774, 0.0492]], "relaxed_in": "r²SCAN+rVV10", "before_relaxation": {"source": "a measured one from the Crystallography Open Database", "space_group": "P2_1/c", "cell": {"a": 8.821, "b": 8.109, "c": 9.889, "beta": 91.56}, "sites": [["Cs", "4e", 0.0925, 0.1687, 0.1857], ["C", "4e", 0.3978, 0.7423, 0.5813], ["C", "4e", 0.439, 0.6222, 0.672], ["C", "4e", 0.4669, 0.2185, 0.4828], ["O", "4e", 0.1099, 0.6939, 0.5786], ["O", "4e", 0.2025, 0.5435, 0.1584], ["O", "4e", 0.2099, 0.609, 0.9196], ["N", "4e", 0.3509, 0.1925, 0.9359], ["N", "4e", 0.4126, 0.0953, 0.8426], ["H", "4e", 0.3619, 0.0229, 0.7967], ["H", "4e", 0.376, 0.5694, 0.7322], ["H", "4e", 0.4594, 0.1393, 0.5503], ["S", "4e", 0.2162, 0.6726, 0.0562]]}}, "notes_on_the_results": {"notes": ["DFT reaches this structure both by itself and after a learned potential has taken the relaxation's first steps. No distortion of lower symmetry was looked for, except any that an order of spins or orbitals brings, so the crystal may be unstable against one.", "The relaxed crystal is itself among the listed phases, and the Materials Project or the COD lists a sample in its space group.", "No moments survive from a start with parallel spins.", "The band gap is indirect, from the zone-boundary point k = (0.5, 0.5, −0.5) to Γ. The least direct gap lies at Γ. Here k is in the reciprocal axes of the conventional cell."]}, "run_times": {"relaxation_and_ground_state": ["The learned potential PET-MAD, first guess at the structure, which DFT may not use (52 atoms): 27 s on 4 vCPUs (AMD EPYC).", "r²SCAN+rVV10 single point, 3 runs (52 atoms): from 20 s (3×3×3 k-mesh, spin-polarised) to 21 s (75 k-points) on 16 vCPUs (AMD EPYC), summing to 61 s.", "r²SCAN+rVV10 relaxation, 2 runs (52 atoms): 31 s (3×3×3 k-mesh, 10 steps) and 35 s (12 k-points, 9 steps) on 16 vCPUs (AMD EPYC).", "r²SCAN+rVV10 single point with band energies, 2 runs (52 atoms, 3×3×3 k-mesh): 23 s (bands at 38 k-points) and 31 s (bands at 69 k-points) on 16 vCPUs (AMD EPYC).", "Together these used 50 vCPU-minutes."]}}